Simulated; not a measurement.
{"formula": "La2Pd3AuSn2", "space_group": "P3m1", "property": "Mössbauer parameters", "of": {"nucleus": "197Au"}, "method": {"name": "r²SCAN", "program": "dft", "known_error": "Those of linear gold(I) were 11 to 38% too small, and those of square-planar gold(III) up to 1.9 mm/s off, most of all where the measured one is near zero."}, "notes": ["Spin–orbit coupling is left out, which can move the gradients at and beside Au and Sn. In our tests it moved some heavy elements' by next to nothing, and Bi's in Bi₂Se₃ by over half.", "The line was fitted to shifts from −1.47 to +2.45 mm/s, so one outside that range may be further off."], "structure": {"cell": {"a": 4.704, "c": 9.442}, "sites": [["La", "1a", 0, 0, 0], ["La", "1b", "1/3", "2/3", 0.4977], ["Pd", "1a", 0, 0, 0.3142], ["Pd", "1a", 0, 0, 0.6719], ["Pd", "1b", "1/3", "2/3", 0.1729], ["Au", "1b", "1/3", "2/3", 0.843], ["Sn", "1c", "2/3", "1/3", 0.255], ["Sn", "1c", "2/3", "1/3", 0.7223]], "relaxed_in": "r²SCAN", "starting_structure": "a calculated one from the Open Quantum Materials Database"}, "values": {"sites": {"Au": {"isomer_shift_mm_per_s": null, "quadrupole_splitting_mm_per_s": -0.24, "Vzz_1e21_V_per_m2": -2.27, "asymmetry": 0, "Vzz_axis": "along c (along its bonds to La and Pd)"}}}, "ground_state": {"method": "r²SCAN", "program": "dft", "energy_above_hull_meV_per_atom": 44, "magnetic_order": "none"}, "notes_on_the_results": {"notes": ["The parameters are for atoms at rest. Velocities are for the γ ray of 77.3 keV. The splitting has the sign of eQVzz, for the ground level's tabulated quadrupole moment Q of +547 mb (Stone, IAEA, INDC(NDS)-0833, 2021).", "At Au the isomer shift comes out as +4.82 mm/s.", "At Au, a coarser mesh of k-points changes the quadrupole splitting by 0.04 mm/s.", "By Löwdin's projections in the DFT code, Au's d orbitals hold 9.60 electrons, and dxy + dx²−y² − (dxz + dyz)/2 − dz² is −0.02, with z along the axis of Vzz. These counts move charge from anions to cations, so they compare only between sites with like neighbours, and to about 0.03 electron. A positive imbalance makes Vzz more positive, but uneven p orbitals, which aren't counted, often outweigh it.", "The isomer shift is against a source in Pt, from the density at the nucleus by a straight line that is fitted to the measured shifts of 12 sites. It misses those by nearly a fifth of their range, so the shift isn't given as a value."]}, "run_times": {"this_property": ["r²SCAN single point with electric field gradients (8 atoms, 2,700 k-points): 1.8 min on 4 vCPUs (Intel Xeon).", "r²SCAN single point with electric field gradients on a coarser k-mesh as a check (8 atoms, 1,125 k-points): 2.0 min on 4 vCPUs (Intel Xeon).", "r²SCAN single point (8 atoms, 576 k-points): 47 s on 4 vCPUs (AMD EPYC).", "Together these used 18 vCPU-minutes."]}}